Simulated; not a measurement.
{"material": "amorphous Mg₀.₉Nb₀.₁O₁.₁₅ on 4H-SiC", "family": "amorphous insulators on GaN and silicon carbide", "design": {"channel": "4H-SiC", "host": "Mg", "guest": "Nb", "share": 0.1, "nitrogen": 0}, "what": "one cell of amorphous Mg₀.₉Nb₀.₁O₁.₁₅", "formula": "Mg52Nb6O67", "method": "Quenched from the melt with the learned potential PET-MAD, which also gave the vibrations, and relaxed with its cell in r²SCAN (our DFT code). The gap with vibrations is from one snapshot, so its difference from the gap at rest is noisy. A gap is at Γ. It passes over one filled level for every 20 anions, and up to as many empty ones that are spread over fewer than ten atoms. The optical permittivity is from r²SCAN in VASP.", "check_against_measurements": {"summary": "Barriers for holes were compared with 18 photoemission values from three groups, mostly of simple oxides on GaN. A change of insulator within one group's values was 0.63 eV off, against 1.03 eV for predicting no change, but among the metal oxides alone it was hardly better than predicting no change. Barriers for electrons failed the same check (1.6 eV off, no better than no change), and oxynitrides, the interface's own dipole and the other properties are unchecked.", "properties": {"barrier for holes": {"bar": "missed, with an error in a change of 0.63 eV, where 0.5 was allowed and predicting no change gives 1.03", "least_change_taken_as_resolved": "0.65 eV"}}, "failed": {"barrier for electrons": "an error in a change of 1.63 eV, against a bar of 0.50 and 1.60 for predicting no change"}}, "known_limit": "Against 12 measured cases on GaN and SiC, ten of this method's conduction edges were within about 0.8 eV, as often high as low. MgO's was about 3 eV too low, and that of an oxide of Al and Ti 1.5 eV too high. So a change in the barrier for electrons between insulators was no better than predicting none.", "caveats": ["By our own rule, a cell is partly crystallised if its cations' strongest Bragg peak is over half a perfect crystal's. Glassy ones have 0.15 to 0.4 of it, and some lie between.", "The hybrid's gaps of these glasses can miss those of real films by about 2 eV either way. Silica's is 9.9 eV against a measured 8.9 (Afanas'ev and Stesmans, 2000), and MgO's barriers on GaN are 2.3 eV for holes and 0.1 for electrons, against a measured 1.2 and 2.8 (Supardan and colleagues, 2019)."], "quench_ps": 14.7, "partly_crystallised": false, "density_g_cm3": 3.236, "optical_permittivity_zz": 3.141, "gap_ev": {"r2scan": 3.831, "hse06": 4.839, "dielectric_dependent_pbe0": 6.217, "dielectric_dependent_pbe0_with_vibrations": 5.945}, "cations": {"Mg": {"anions_around": 4.596, "median_bond_angstrom": 2.013}, "Nb": {"anions_around": 5.833, "median_bond_angstrom": 1.96}}, "largest_force_left_ev_angstrom": 0.042, "structure_from_learned_potential": {"lattice_angstrom": [[11.414, 0.0, 0.0], [0.0, 11.414, 0.0], [0.0, 0.0, 11.414]], "sites_fractional": [["O", 0.8872, 0.6638, 0.3635], ["Nb", 0.0341, 0.5069, 0.7317], ["O", 0.6598, 0.7367, 0.115], ["O", 0.5343, 0.2155, 0.6864], ["Mg", 0.8874, 0.4673, 0.0849], ["O", 0.389, 0.6495, 0.2356], ["Mg", 0.2672, 0.6169, 0.3619], ["O", 0.5431, 0.7218, 0.5974], ["Mg", 0.6524, 0.1632, 0.9156], ["O", 0.105, 0.4948, 0.8769], ["O", 0.9229, 0.8497, 0.1961], ["O", 0.1056, 0.0816, 0.3833], ["Mg", 0.6518, 0.3913, 0.1224], ["O", 0.7898, 0.7159, 0.6142], ["Mg", 0.6665, 0.7326, 0.472], ["O", 0.9099, 0.8988, 0.7313], ["Mg", 0.1568, 0.3906, 0.2094], ["Mg", 0.1277, 0.5931, 0.0193], ["Mg", 0.2975, 0.9703, 0.7408], ["Mg", 0.5693, 0.3685, 0.6073], ["Mg", 0.3215, 0.4255, 0.6297], ["Mg", 0.9351, 0.1844, 0.7211], ["Mg", 0.9654, 0.1452, 0.4737], ["Mg", 0.5455, 0.4513, 0.3683], ["Nb", 0.8482, 0.9616, 0.8754], ["Mg", 0.4521, 0.4362, 0.8635], ["Mg", 0.8327, 0.7446, 0.0824], ["O", 0.5119, 0.066, 0.8943], ["Mg", 0.7706, 0.5562, 0.6552], ["O", 0.8339, 0.1311, 0.8506], ["O", 0.6587, 0.2158, 0.091], ["Mg", 0.4435, 0.1098, 0.5705], ["O", 0.96, 0.3093, 0.4217], ["O", 0.5389, 0.7868, 0.8716], ["Mg", 0.6206, 0.6485, 0.9716], ["O", 0.3333, 0.1255, 0.4313], ["Mg", 0.2151, 0.3586, 0.9417], ["Mg", 0.9069, 0.2912, 0.2611], ["O", 0.206, 0.3049, 0.5548], ["O", 0.0265, 0.6784, 0.6961], ["Nb", 0.5049, 0.6593, 0.7402], ["O", 0.0998, 0.2267, 0.8899], ["Mg", 0.4504, 0.939, 0.2463], ["Mg", 0.674, 0.1229, 0.6468], ["O", 0.2725, 0.9793, 0.9121], ["O", 0.7207, 0.5162, 0.016], ["O", 0.8213, 0.1819, 0.5772], ["O", 0.5993, 0.1024, 0.4875], ["O", 0.7246, 0.9968, 0.0023], ["O", 0.1719, 0.5235, 0.6318], ["O", 0.0026, 0.3437, 0.6926], ["Mg", 0.7847, 0.5209, 0.3585], ["Mg", 0.6347, 0.9733, 0.3881], ["O", 0.0095, 0.3461, 0.1337], ["O", 0.2135, 0.7422, 0.0072], ["O", 0.1929, 0.4627, 0.3631], ["O", 0.2937, 0.1303, 0.6904], ["Nb", 0.241, 0.0878, 0.2807], ["O", 0.7285, 0.3947, 0.6957], ["Mg", 0.3035, 0.3209, 0.4102], ["O", 0.7944, 0.1477, 0.307], ["Mg", 0.0466, 0.9251, 0.634], ["Mg", 0.0004, 0.6856, 0.2369], ["Mg", 0.78, 0.8863, 0.6189], ["O", 0.4962, 0.3983, 0.1966], ["Mg", 0.167, 0.8343, 0.3992], ["Mg", 0.3978, 0.0299, 0.018], ["O", 0.3348, 0.2189, 0.9878], ["Mg", 0.0039, 0.9797, 0.1227], ["O", 0.4353, 0.3968, 0.4883], ["O", 0.9202, 0.512, 0.5598], ["O", 0.8543, 0.3512, 0.9402], ["O", 0.7909, 0.4141, 0.2231], ["O", 0.431, 0.8627, 0.0874], ["O", 0.152, 0.062, 0.1362], ["O", 0.8099, 0.7984, 0.9176], ["Mg", 0.0843, 0.4144, 0.4905], ["O", 0.399, 0.0889, 0.1853], ["Mg", 0.3936, 0.5237, 0.1214], ["Mg", 0.8785, 0.7223, 0.7777], ["Mg", 0.8514, 0.3547, 0.5602], ["Mg", 0.4077, 0.1954, 0.8131], ["O", 0.3137, 0.3546, 0.7951], ["O", 0.4753, 0.4984, 0.6999], ["O", 0.9995, 0.9531, 0.9474], ["Mg", 0.4001, 0.2562, 0.1454], ["Mg", 0.2057, 0.7046, 0.6578], ["O", 0.4381, 0.9437, 0.6438], ["Mg", 0.5439, 0.9381, 0.7818], ["O", 0.1559, 0.717, 0.2749], ["O", 0.171, 0.8625, 0.7253], ["Mg", 0.6008, 0.8798, 0.0451], ["O", 0.69, 0.3842, 0.4617], ["O", 0.6005, 0.3418, 0.8988], ["O", 0.5228, 0.8413, 0.3737], ["Mg", 0.709, 0.2175, 0.4345], ["Mg", 0.9471, 0.6809, 0.5296], ["O", 0.4577, 0.5774, 0.9662], ["Mg", 0.5522, 0.7069, 0.2528], ["O", 0.2601, 0.2589, 0.2517], ["O", 0.0157, 0.8432, 0.484], ["Mg", 0.1724, 0.2551, 0.7262], ["O", 0.9009, 0.1179, 0.107], ["O", 0.6538, 0.5923, 0.8042], ["Mg", 0.1993, 0.1337, 0.5386], ["Nb", 0.7393, 0.4339, 0.8646], ["Mg", 0.1921, 0.1148, 0.9747], ["Nb", 0.742, 0.0944, 0.1551], ["Mg", 0.2797, 0.7795, 0.1703], ["O", 0.2378, 0.4665, 0.0783], ["Mg", 0.9675, 0.2392, 0.9985], ["O", 0.05, 0.0985, 0.6227], ["O", 0.8732, 0.5476, 0.801], ["Mg", 0.3788, 0.7439, 0.948], ["Mg", 0.888, 0.8408, 0.3631], ["O", 0.6312, 0.6027, 0.3654], ["O", 0.9643, 0.62, 0.0858], ["O", 0.3479, 0.6956, 0.7695], ["Mg", 0.1482, 0.8623, 0.8986], ["O", 0.7004, 0.978, 0.7367], ["O", 0.2815, 0.919, 0.2951], ["O", 0.274, 0.7376, 0.4978], ["O", 0.6309, 0.9837, 0.213], ["O", 0.7559, 0.8848, 0.4535], ["Mg", 0.422, 0.8245, 0.517]]}, "structure_after_r2scan": {"lattice_angstrom": [[11.387, -0.147, -0.073], [-0.147, 11.623, -0.08], [-0.073, -0.08, 11.221]], "sites_fractional": [["O", 0.8872, 0.6657, 0.362], ["Nb", 0.0311, 0.5078, 0.7321], ["O", 0.6611, 0.7374, 0.1191], ["O", 0.5363, 0.2151, 0.6863], ["Mg", 0.8908, 0.4659, 0.086], ["O", 0.3899, 0.6483, 0.2342], ["Mg", 0.2692, 0.6139, 0.361], ["O", 0.546, 0.7258, 0.5992], ["Mg", 0.6521, 0.1666, 0.9143], ["O", 0.1044, 0.4918, 0.8775], ["O", 0.9292, 0.8466, 0.1956], ["O", 0.1016, 0.0862, 0.3778], ["Mg", 0.6523, 0.3891, 0.1189], ["O", 0.7914, 0.7161, 0.6162], ["Mg", 0.6699, 0.7311, 0.4729], ["O", 0.9111, 0.8991, 0.7321], ["Mg", 0.1572, 0.3867, 0.208], ["Mg", 0.1303, 0.592, 0.0212], ["Mg", 0.2981, 0.9728, 0.7398], ["Mg", 0.5663, 0.3668, 0.6075], ["Mg", 0.3182, 0.4293, 0.6288], ["Mg", 0.9355, 0.1874, 0.7216], ["Mg", 0.9586, 0.1484, 0.4683], ["Mg", 0.5461, 0.4498, 0.3681], ["Nb", 0.8498, 0.9629, 0.8779], ["Mg", 0.451, 0.4386, 0.8637], ["Mg", 0.8341, 0.7397, 0.084], ["O", 0.5101, 0.0697, 0.8924], ["Mg", 0.7672, 0.5583, 0.6549], ["O", 0.8409, 0.1311, 0.8571], ["O", 0.6646, 0.2148, 0.0918], ["Mg", 0.4409, 0.1087, 0.5696], ["O", 0.9591, 0.3109, 0.4234], ["O", 0.541, 0.7877, 0.874], ["Mg", 0.6215, 0.6489, 0.9738], ["O", 0.3309, 0.1306, 0.4311], ["Mg", 0.2122, 0.3573, 0.9412], ["Mg", 0.9045, 0.2945, 0.2612], ["O", 0.204, 0.304, 0.5547], ["O", 0.0284, 0.6767, 0.6998], ["Nb", 0.505, 0.6598, 0.7411], ["O", 0.0951, 0.2253, 0.8845], ["Mg", 0.451, 0.9424, 0.2483], ["Mg", 0.6715, 0.1192, 0.6449], ["O", 0.271, 0.9804, 0.9119], ["O", 0.7231, 0.5213, 0.0182], ["O", 0.8168, 0.1854, 0.5785], ["O", 0.5958, 0.0968, 0.4838], ["O", 0.7213, 0.9957, 0.0002], ["O", 0.1679, 0.5236, 0.6292], ["O", 0.9972, 0.3479, 0.6884], ["Mg", 0.7871, 0.5208, 0.3624], ["Mg", 0.64, 0.9686, 0.3894], ["O", 0.0077, 0.3429, 0.1311], ["O", 0.2139, 0.7412, 0.0049], ["O", 0.1953, 0.4601, 0.3629], ["O", 0.2916, 0.1296, 0.6892], ["Nb", 0.2403, 0.0876, 0.2792], ["O", 0.7231, 0.3996, 0.6963], ["Mg", 0.3017, 0.3194, 0.4097], ["O", 0.7978, 0.148, 0.3101], ["Mg", 0.0465, 0.9299, 0.6333], ["Mg", 0.0029, 0.6867, 0.2371], ["Mg", 0.7783, 0.883, 0.6239], ["O", 0.4966, 0.3978, 0.1939], ["Mg", 0.1734, 0.8284, 0.4016], ["Mg", 0.3983, 0.0285, 0.0181], ["O", 0.3315, 0.2206, 0.9849], ["Mg", 0.0051, 0.9791, 0.1245], ["O", 0.434, 0.3976, 0.4882], ["O", 0.9104, 0.5148, 0.5566], ["O", 0.8494, 0.3514, 0.9401], ["O", 0.7923, 0.4152, 0.2234], ["O", 0.4309, 0.8632, 0.0884], ["O", 0.1538, 0.0614, 0.1318], ["O", 0.8136, 0.8014, 0.9212], ["Mg", 0.0864, 0.4123, 0.4911], ["O", 0.4007, 0.09, 0.1864], ["Mg", 0.395, 0.5217, 0.1217], ["Mg", 0.8824, 0.7237, 0.7811], ["Mg", 0.8493, 0.3558, 0.5613], ["Mg", 0.4077, 0.198, 0.8139], ["O", 0.3123, 0.3555, 0.7937], ["O", 0.4734, 0.501, 0.6993], ["O", 0.0038, 0.9555, 0.9464], ["Mg", 0.399, 0.2547, 0.1442], ["Mg", 0.2054, 0.7062, 0.6581], ["O", 0.4384, 0.9458, 0.6433], ["Mg", 0.5443, 0.9384, 0.785], ["O", 0.1603, 0.7131, 0.2746], ["O", 0.1715, 0.8637, 0.7212], ["Mg", 0.6023, 0.8764, 0.0496], ["O", 0.6858, 0.3796, 0.4595], ["O", 0.5971, 0.3469, 0.9048], ["O", 0.5247, 0.8396, 0.3733], ["Mg", 0.7027, 0.2159, 0.4328], ["Mg", 0.9477, 0.6809, 0.531], ["O", 0.4578, 0.5791, 0.9663], ["Mg", 0.5525, 0.7054, 0.2554], ["O", 0.2586, 0.2568, 0.2483], ["O", 0.0226, 0.84, 0.4844], ["Mg", 0.1733, 0.2542, 0.724], ["O", 0.902, 0.1121, 0.1074], ["O", 0.6535, 0.5957, 0.8048], ["Mg", 0.1947, 0.1351, 0.5356], ["Nb", 0.7382, 0.4378, 0.8664], ["Mg", 0.1888, 0.1139, 0.9685], ["Nb", 0.7431, 0.0934, 0.1544], ["Mg", 0.2825, 0.7783, 0.1708], ["O", 0.2374, 0.4659, 0.0785], ["Mg", 0.9599, 0.2351, 0.9927], ["O", 0.0451, 0.1008, 0.6198], ["O", 0.8727, 0.5501, 0.8035], ["Mg", 0.3793, 0.7418, 0.9484], ["Mg", 0.8929, 0.8399, 0.3644], ["O", 0.6323, 0.6005, 0.3677], ["O", 0.9665, 0.6178, 0.0847], ["O", 0.3482, 0.6951, 0.7693], ["Mg", 0.1492, 0.8614, 0.8981], ["O", 0.7015, 0.9793, 0.738], ["O", 0.2809, 0.9219, 0.2972], ["O", 0.279, 0.7337, 0.4986], ["O", 0.6318, 0.9832, 0.2136], ["O", 0.761, 0.8836, 0.4551], ["Mg", 0.4261, 0.8234, 0.5185]]}, "run_times": ["r²SCAN and HSE06 on the channel's crystal in our DFT code (8 atoms): 8 s on 16 vCPUs (Intel Xeon).", "melt, quench and vibrations of the glass with PET-MAD, 6 runs (125 atoms): 2,268 to 2,381 s each on 4 vCPUs (AMD EPYC).", "r²SCAN relaxation of the glass in our DFT code, 6 runs (125 atoms): 158 to 848 s each on 16 vCPUs (Intel Xeon).", "levels of the glass in our DFT code, once with HSE06 and twice with dielectric-dependent PBE0, 6 runs (125 atoms): 310 to 612 s each on 16 vCPUs (AMD EPYC, Intel Xeon).", "melt and quench of the insulator on the channel with PET-MAD, 10 runs (301 atoms): 1,219 to 1,880 s each on 16 vCPUs (AMD EPYC).", "r²SCAN relaxation of the stack in our DFT code, 10 runs (397 atoms): 190 to 647 s each on 16 vCPUs (Intel Xeon)."]}